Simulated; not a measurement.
{"step": "CH3OH* → CH3O* + H*", "covered_by": "O*, 9 in the cell, or 8.0 a nm²", "face": "Mo(110)", "about": "Part of a network of reactions for the thermal atomic layer deposition of Mo on itself. The slab was cut from the crystal at rev-vdW-DF2's lattice (a = 3.149 Å), and is 6.7 Å thick, with its lowest 50% of atoms held. In rev-vdW-DF2's tests of this slab with Cl, CO and an adatom, a finer k-mesh than the energies' moved an energy of adsorption by up to 0.03 eV (1.5%), a wider cell (where the site was the same) by 0.02 eV (0.8%), and more held layers by 0.02 eV (0.9%), where the percentages are of those energies' mean size. ", "method": "Plane-wave PAW DFT in our DFT code. rev-vdW-DF2 made the structures and vibrations, from starts that learned potentials proposed, and r²SCAN+rVV10, optB88-vdW and RPBE are single points on those structures. optB88-vdW is close kin to rev-vdW-DF2, so their agreement shows little. RPBE has no dispersion, so it binds large fragments too weakly, to the slab and to each other. A star marks what is adsorbed. Energies are electronic, with no zero-point energy unless they say so. PET-MAD ran with D3 dispersion. The slab is Mo64, with its lowest 32 atoms held, in a cell of 1.12 nm² by 25 Å, with a dipole correction. Its k-mesh is 2×2 shifted for structures and 3×3 for energies, which are extrapolated from a Gaussian smearing of 0.2 eV. Each energy had a search for lower electronic states. rev-vdW-DF2's also tested for a magnet, and the other methods have spin only where it found one. In a bond or a structure the slab's atoms are marked (s) and the layer's (l), and z is from the slab's highest atom under the layer alone. Atoms count as bonded within 1.22 times the sum of their covalent radii plus 0.1 Å, and hollows of different stacking aren't told apart. Wavenumbers are with the slab held still, so by the reduced mass the stretch of a bond to one of its atoms is too low, by up to about half where that atom is much the lighter. The layer is held still too, so the stretch of a heavy atom's bond to one of its light atoms can be several times too low. The layer's copies are spectators, and whatever the equation names is added to them. Every structure has that same count, which stay whole on the slab but are arranged anew, and its energy is taken against the layer alone, as its own search arranged it, which needn't be the lowest way. What is added can squeeze the spectators into the rest of a small cell, which can cost more than on a wide face at this coverage. Only a metal atom that is added, bare or in a complex, may bond to spectators, and not if one of its ligands is their like. Any other bond to one counts as another species, and so as another step. Whether such a layer would form, or last at a process's temperature, isn't tested here. Each reactant and product is at its lowest found, in a cell of its own with the whole layer.", "the_layer_alone_in_rev-vdW-DF2": {"copies_by_their_bonds": {"O to 3 Mo": 9}}, "search": "The learned potential PET-MAD began 18 scans and 40 guesses with the bonds half made, tried tops in 64 further arrangements of the spectators, and refined the lowest. DFT tried 3 of its lowest paths, and a lower one may exist. Moves between sites, of the spectators too, are taken to be faster than the step.", "known_errors": ["Against 15 barriers of small molecules on Ru, Rh, Ir and NiAl, derived from measurements (three are those of functionals that match molecular beams, one of them RPBE), the mean absolute error was 0.41 eV (46% of the mean size) in rev-vdW-DF2, 0.50 (55%) in r²SCAN+rVV10, 0.35 (39%) in optB88-vdW and 0.16 (18%) in RPBE. On average rev-vdW-DF2 put the 7 from the gas 0.56 eV (77%) too low, the 5 splittings on the surface 0.29 eV (31%) too low and the 3 recombinations 0.28 eV (22%) too high. In rev-vdW-DF2, 29 differences between them of over 0.2 eV (0.87 on average) were 58% off, and 86% had the right sign. So rev-vdW-DF2 missed our pass mark (0.2 eV and 25%, with differences under 50% off and 85% right in sign). RPBE met it. Trends between faces are barely tested. No measured case had a halogen, a precursor or a large ligand, or was on Mo or a silicide.", "That check is of clean faces. Among spectators only two values were checked, water's binding among O on Ru and CO's barrier to burning among O on Rh (with 0.44 of a layer, against the measured 0.5), and the mean absolute error was 0.18 eV (20% of the mean size) in rev-vdW-DF2, 0.33 (37%) in r²SCAN+rVV10, 0.18 (21%) in optB88-vdW and 0.27 (30%) in RPBE. These are too few for a pass.", "A lower arrangement may exist. A fragment that is no step's reactant has seldom had such a start.", "Of 161 random states and tops on covered faces, a search twice as long from another seed found one lower by over 0.1 eV for 29 (18%), by 1.12 eV at most, and only a higher one for 25. It found one for 1 of the 2 that had none.", "In 14 random cases with no spin in the narrower cells, VASP's r²SCAN+rVV10 gave the saddles' heights over their two ends within 0.008 eV of this program's on average (1.0% of their mean size), and 0.04 eV at worst."], "outcome": "The top is a saddle that was converged on DFT's forces, with a negative curvature along its mode. DFT relaxations from its two sides gave the structures before and after it. Those could stop at 0.05 eV/Å, so either may be a shelf and no true minimum.", "top_above_the_reactants_eV": {"covered": {"rev-vdW-DF2": 0.62, "r²SCAN+rVV10": 0.65, "optB88-vdW": 0.7, "RPBE": 0.76, "range": "0.14 eV, 21% of their mean size (0.08 eV without RPBE)"}, "clean": {"rev-vdW-DF2": 0.25, "r²SCAN+rVV10": 0.25, "optB88-vdW": 0.28, "RPBE": 0.41}}, "top_above_the_free_molecule_eV": {"covered": {"rev-vdW-DF2": -0.29, "r²SCAN+rVV10": -0.4, "optB88-vdW": -0.29, "RPBE": 0.56, "range": "0.96 eV, 249% of their mean size (0.11 eV without RPBE)", "signs": "differ, but only by RPBE's"}, "clean": {"rev-vdW-DF2": -0.6, "r²SCAN+rVV10": -0.72, "optB88-vdW": -0.59, "RPBE": 0.13}}, "top_above_the_products_eV": {"covered": {"rev-vdW-DF2": 1.88, "r²SCAN+rVV10": 1.99, "optB88-vdW": 1.91, "RPBE": 1.73, "range": "0.26 eV, 14% of their mean size (0.11 eV without RPBE)"}, "clean": {"rev-vdW-DF2": 1.82, "r²SCAN+rVV10": 1.94, "optB88-vdW": 1.86, "RPBE": 1.7}}, "reaction_energy_eV": {"covered": {"rev-vdW-DF2": -1.26, "r²SCAN+rVV10": -1.34, "optB88-vdW": -1.21, "RPBE": -0.96, "range": "0.38 eV, 32% of their mean size (0.13 eV without RPBE)", "signs": "agree"}, "clean": {"rev-vdW-DF2": -1.57, "r²SCAN+rVV10": -1.69, "optB88-vdW": -1.58, "RPBE": -1.29}}, "rise_of_the_top_from_the_clean_face_eV": {"rev-vdW-DF2": 0.31, "r²SCAN+rVV10": 0.31, "optB88-vdW": 0.3, "RPBE": 0.42, "range": "0.12 eV, 36% of their mean size (0.01 eV without RPBE)", "signs": "agree"}, "rates": {"about": "By transition-state theory, at kT/h over the highest in free energy of the top and the two sides, with no tunnelling, diffusion or count of equivalent paths. Where two fragments meet, a constant is per site, and is to be multiplied by both coverages. The adsorbate's atoms vibrate harmonically on a rigid slab, with imaginary modes and those under 50 cm⁻¹ raised to that, which understates the entropy of what is loosely bound. They leave out the layer's own vibrations and the entropy of its arrangements.", "°C": [200, 300, 400], "forward": {"rev-vdW-DF2_zero_point_change_to_the_top_eV": -0.19, "rev-vdW-DF2_prefactor_over_the_top_at_300_°C_per_s": "1.0e+13", "log10_rate_constant_per_s": {"rev-vdW-DF2": [8.4, 9.2, 9.8], "r²SCAN+rVV10": [8.0, 9.0, 9.6], "optB88-vdW": [7.6, 8.6, 9.3], "RPBE": [6.8, 8.0, 8.8], "range": [1.6, 1.2, 1.0], "range_without_RPBE": [0.8, 0.6, 0.5]}}, "backward": {"rev-vdW-DF2_zero_point_change_to_the_top_eV": -0.06, "rev-vdW-DF2_prefactor_over_the_top_at_300_°C_per_s": "5.1e+13", "log10_rate_constant_per_s": {"rev-vdW-DF2": [-5.8, -2.3, 0.1], "r²SCAN+rVV10": [-6.9, -3.2, -0.7], "optB88-vdW": [-6.0, -2.5, 0.0], "RPBE": [-4.1, -0.9, 1.3], "range": [2.8, 2.3, 2.0], "range_without_RPBE": [1.1, 0.9, 0.8]}}, "from_the_gas": {"about": "Of an ideal gas that is trapped at every collision, and then either leaves or takes this step, on 15 sites a nm². It assumes a free way to where the path begins, which may be a ready hole in the layer, so the real chance may be orders of magnitude lower.", "collisions_per_site_and_s_at_10_Pa": [14000.0, 13000.0, 12000.0], "log10_chance_per_collision_if_the_way_in_is_free": {"rev-vdW-DF2": [-0.1, -0.3, -0.5], "r²SCAN+rVV10": [0.0, 0.0, -0.1], "optB88-vdW": [-0.1, -0.3, -0.5], "RPBE": [-8.3, -7.4, -6.7], "range": [8.3, 7.4, 6.6], "range_without_RPBE": [0.1, 0.3, 0.4]}}}, "in_rev-vdW-DF2": {"apart": {"CH3OH*": "O to 1 Mo", "CH3O*": "O to 3 Mo", "H*": "H to 3 Mo"}, "along_the_path": {"before": {"eV_against_the_top_on_the_structures_mesh": -0.55, "parting_O5–H6_Å": 0.98, "bonded": "O to 2 Mo"}, "top": {"eV_against_the_top_on_the_structures_mesh": 0.0, "parting_O5–H6_Å": 1.25, "bonded": "O to 2 Mo; H to 1 Mo"}, "after": {"eV_against_the_top_on_the_structures_mesh": -1.7, "parting_O5–H6_Å": 2.82, "bonded": "O to 3 Mo; H to 3 Mo"}}, "at_the_top": {"bonds_to_the_slab_Å": {"O5–Mo(s)": [2.22, 2.35], "H6–Mo(s)": [1.97]}, "own_bonds_Å": {"C1–H2": 1.1, "C1–H3": 1.1, "C1–H4": 1.1, "C1–O5": 1.45, "O5–H6": 1.25}, "bader_charge_e": -0.3, "bader_charges_e": {"C1": 0.43, "H2": 0.05, "H3": 0.04, "H4": 0.04, "O5": -1.05, "H6": 0.18}, "work_function_eV": {"the_layer_alone": 5.43, "with_it": 4.88}, "wavenumbers_cm-1": "1337i 43 78 121 225 286 323 774 920 1109 1128 1377 1410 1421 1430 2949 3032 3051", "to_the_nearest_spectators_Å": ["H6–O(l) 2.38", "O5–O(l) 2.96", "O5–O(l) 3.01"], "structure_Å": "C1 0.00 0.00 2.88; H2 0.05 -0.99 3.35; H3 -0.62 0.69 3.48; H4 1.01 0.42 2.75; O5 -0.63 -0.17 1.58; H6 -1.61 0.57 1.31; Mo(s) -0.62 1.39 -0.18; Mo(s) 0.24 -1.16 -0.20; O(l) -3.76 -0.39 1.04; O(l) 1.53 -2.11 1.03; O(l) 0.74 2.45 0.98"}}, "doubts": ["The barrier to getting through the layer from the gas has no estimate here, and may be what limits this step."], "run_times": ["a search for a fragment's layers with the learned potential PET-MAD (89 atoms): 1,288 s on 16 vCPUs (AMD EPYC).", "anneals by molecular dynamics, and relaxations with a learned potential, and not DFT (73 atoms): 126 s on one shared H100.", "relaxations with a learned potential, and not DFT (73 atoms): 1 s on one shared H100.", "rev-vdW-DF2 relaxation of a slab in our DFT code, 4 runs (73 atoms): 36 to 61 s each on 16 vCPUs (AMD EPYC).", "rev-vdW-DF2 single point on a slab in our DFT code, with a search for lower electronic states, 4 runs (73 to 79 atoms): 22 to 459 s each on 16 vCPUs (AMD EPYC, Intel Xeon).", "a search for a fragment's poses with the learned potential PET-MAD (70 atoms): 112 s on 16 vCPUs (AMD EPYC).", "a search for a step's saddles with the learned potential PET-MAD, 2 runs (70 to 79 atoms): 666 to 804 s each on 16 vCPUs (AMD EPYC, Intel Xeon).", "a search for a fragment's poses among spectators with the learned potential PET-MAD (79 atoms): 242 s on 16 vCPUs (Intel Xeon).", "rev-vdW-DF2 search for a saddle and its ends in our DFT code, with the learned potential PET-MAD choosing the steps (79 atoms): 2,377 s on 16 vCPUs (Intel Xeon).", "r²SCAN+rVV10 single point on a slab in our DFT code, with a search for lower electronic states, 2 runs (73 to 79 atoms): 98 to 193 s each on 16 vCPUs (AMD EPYC).", "optB88-vdW single point on a slab in our DFT code, with a search for lower electronic states, 2 runs (73 to 79 atoms): 59 to 70 s each on 16 vCPUs (AMD EPYC).", "RPBE single point on a slab in our DFT code, with a search for lower electronic states, 2 runs (73 to 79 atoms): 39 to 83 s each on 16 vCPUs (AMD EPYC, Intel Xeon).", "rev-vdW-DF2 force constants of an adsorbate by finite differences in our DFT code (79 atoms): 733 s on 16 vCPUs (AMD EPYC)."]}